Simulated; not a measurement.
{"formula": "CsCdCl3", "space_group": "Pm-3m", "property": "electric field gradients and quadrupole couplings", "method": {"name": "r²SCAN+rVV10", "program": "dft", "known_error": "In our tests on 74 crystals, 83 quadrupole couplings of various elements lay typically 10% from the measured ones, and within 25% four times in five, though small ones can be far off."}, "notes": ["The gradients are for atoms at rest. Vzz is the tensor's principal value of largest size. A coupling is the size of eQVzz/h, for the isotope's tabulated quadrupole moment Q (Stone, IAEA, INDC(NDS)-0833, 2021).", "The remaining notes are on the crystal's structure and ground state.", "The gap of a halide in r²SCAN+rVV10 is typically 25 to 35% too narrow, by our tests."], "values": {"sites": {"Cs": {"Vzz_1e21_V_per_m2": 0.0}, "Cd": {"Vzz_1e21_V_per_m2": 0.0}, "Cl": {"Vzz_1e21_V_per_m2": 12.5, "asymmetry": 0.0, "Vzz_axis": "along ⟨100⟩ (towards a neighbouring Cd)", "isotope": "35Cl", "quadrupole_coupling_size_MHz": 24.7, "highest_NQR_line_MHz": 12.3}}}, "structure": {"cell": {"a": 5.218}, "sites": [["Cs", "1a", 0, 0, 0], ["Cd", "1b", 0.5, 0.5, 0.5], ["Cl", "3c", 0, 0.5, 0.5]], "relaxed_in": "r²SCAN+rVV10", "starting_structure": "a calculated one from the Materials Project"}, "ground_state": {"method": "r²SCAN+rVV10", "program": "dft", "energy_above_hull_meV_per_atom": 0, "magnetic_order": "none"}, "notes_on_the_results": {"notes": ["Among the atoms of Cl, Vzz lies along 3 different directions.", "By Löwdin's projections, Cl's p orbital along the axis of Vzz holds 1.80 electrons, and the two across it 1.90 each on average. These counts move charge from anions to cations, so they compare only between sites with like neighbours, and to about 0.03 electron. In our tests an imbalance of under 0.2 electron followed the gradient poorly."]}, "run_times": {"this_property": ["r²SCAN+rVV10 single point with electric field gradients (5 atoms, 256 k-points): 6 s on 4 vCPUs (AMD EPYC).", "r²SCAN+rVV10 single point (5 atoms, 256 k-points): 6 s on 4 vCPUs (AMD EPYC).", "Together these used 48 vCPU-seconds."]}}